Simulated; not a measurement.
{"formula": "Ca2Al2O5", "space_group": "Ima2", "property": "surface energy and band edges", "of": {"face": "(0 1 1)", "terminations": ["2 O, with Al at 0.17 Å beneath it as cut", "Ca2O, with Ca2O2 at 0.14 Å beneath it as cut"]}, "method": {"name": "r²SCAN on a slab", "program": "dft"}, "notes": ["The cut breaks 18.5 Ca–O (2.32 to 2.56 Å) and 5.6 Al–O (1.78 to 1.89 Å) bonds per nm², for the two new faces together.", "The slab's two sides differ, so its energy and stress are their means, and any pair of numbers is in the order of the terminations.", "The slab is bare and stoichiometric. A learned potential (PET-OMat) chose its cut.", "The remaining notes are on the crystal's structure and ground state.", "The measured crystal that matches it was made under high pressure, and may be only metastable at normal pressure.", "The gap in r²SCAN is typically 20 to 30% too narrow, by our tests."], "caution": "Some of these results are doubtful; see the notes after them.", "structure": {"cell": {"a": 14.376, "b": 5.403, "c": 5.227}, "sites": [["Ca", "8c", 0.1073, 0.0245, 0], ["Al", "4a", 0, 0, 0.4937], ["Al", "4b", 0.25, 0.5745, 0.043], ["O", "4b", 0.25, 0.6364, 0.3795], ["O", "8c", 0.0103, 0.7477, 0.2448], ["O", "8c", 0.1412, 0.0561, 0.4794]], "relaxed_in": "r²SCAN", "starting_structure": "a measured one from the Crystallography Open Database", "slab": {"atoms": 90, "thickness_A": 18.8, "surface_cell": {"a": 7.52, "b": 8.11, "gamma": 117.6}}}, "values": {"mean_surface_energy_J_per_m2": null, "ionisation_energy_eV": null, "electron_affinity_eV": null}, "ground_state": {"method": "r²SCAN", "program": "dft", "energy_above_hull_meV_per_atom": 0, "magnetic_order": "none"}, "notes_on_the_results": {"notes": ["As cut, the slab has an electric field inside, from a polar cut or from charge that passes between its sides, and it wasn't relaxed. Another termination of this face needn't have one. Such a field tilts a slab's levels, and makes its energy depend on its thickness. So its figures are unreliable, and none is given as a value."], "on_the_method": {"known_error": "None applies, since it gives no value."}}, "run_times": {"this_property": ["The learned potential PET-OMat, first guess at the structure, which DFT may not use (18 atoms): 7 s on 4 vCPUs (Intel Xeon).", "The learned potential PET-OMat, screening and relaxations of candidate slabs, 5 runs (at most 128 atoms): from 2.1 min (1 face) to 7.6 min (12 faces) on 16 vCPUs, summing to 20 min.", "r²SCAN single point, 17 runs: from 24 s (18 atoms, 1,100 k-points) to 12 min (90 atoms, 55 k-points, cell with vacuum) on 16 vCPUs, summing to 47 min.", "r²SCAN single point, 5 runs: from 9 s (18 atoms, 56 k-points) to 45 s (36 atoms, 30 k-points) on 4 vCPUs, summing to 1.8 min.", "r²SCAN single point (144 atoms, 42 k-points, cell with vacuum): 9.7 min on 32 vCPUs (AMD EPYC).", "r²SCAN relaxation in a fixed cell, 2 runs (4 k-points, cell with vacuum): 2.6 min (108 atoms, 5 steps) and 6.4 min (144 atoms, 7 steps) on 16 vCPUs (AMD EPYC).", "r²SCAN single point with band energies (144 atoms, 6 k-points, bands at 17 k-points, cell with vacuum): 9.4 min on 16 vCPUs (AMD EPYC).", "r²SCAN single point with band energies (18 atoms, 32 k-points, bands at 1 k-point): 14 s on 4 vCPUs (Intel Xeon).", "HSE06 single point with band energies (18 atoms, 32 k-points, bands at 1 k-point): 41 s on 16 vCPUs (Intel Xeon).", "HSE06 single point (108 atoms, 4 k-points, cell with vacuum): 26 min on 32 vCPUs (AMD EPYC).", "Together these used 42 vCPU-hours.", "These runs were for 5 cuts of its faces together."]}}